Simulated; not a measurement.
{"formula": "YTiZn2", "space_group": "P4/mmm", "property": "plasma frequency and Fermi velocity", "method": {"name": "r²SCAN", "program": "The DFT code and BoltzTraP2 26.3.1", "known_error": "In our tests on 28 metals, its plasma frequencies missed the measured ones by 13% in the median and were mostly too high, most of all in the magnets Fe and FeSn, at 1.7 and 2.6 times the measured."}, "notes": ["BoltzTraP2 interpolated the bands from 240 irreducible k-points. The sums over the Fermi surface are at 300 K, without spin–orbit coupling, averaged over magnetic domains. The plasma frequency is Drude's, unscreened. All electrons are taken to have one mean free path λ, which isn't calculated. Correlations that make electrons heavier are left out.", "These are the figures of the magnetic order that is given, and can change much with that order.", "The remaining notes are on the crystal's structure and ground state.", "r²SCAN can give a metal moments that are too large, or that the real one lacks, and can choose the wrong order."], "caution": "The crystal's structure or ground state is in some doubt; see the notes after the results.", "values": {"plasma_frequency_eV": 2.9, "rms_fermi_velocity_1e5_m_per_s": 3.76, "resistivity_times_mean_free_path_1e-16_ohm_m2": 22.9, "lowest_plasma_frequency_eV": 2.23, "highest_plasma_frequency_eV": 3.19, "resistivity_times_mean_free_path_along_best_axis_1e-16_ohm_m2": 19.8, "resistivity_times_mean_free_path_along_worst_axis_1e-16_ohm_m2": 33.3}, "structure": {"cell": {"a": 3.37, "c": 6.618}, "sites": [["Y", "1a", 0, 0, 0], ["Ti", "1b", 0, 0, 0.5], ["Zn", "2h", 0.5, 0.5, 0.2917]], "relaxed_in": "r²SCAN", "starting_structure": "a calculated one from the Alexandria database"}, "ground_state": {"method": "r²SCAN", "program": "dft", "energy_above_hull_meV_per_atom": 78, "magnetic_order": "antiferromagnetic"}, "notes_on_the_results": {"notes": ["The plasma frequency is 3.19 eV in the ab plane and 2.23 along c, with a root mean square of 2.90. On their own k-mesh, these sums have 0.43 states per eV and atom at the Fermi level.", "The resistivity times λ is 19.8 × 10⁻¹⁶ Ω m² in the ab plane and 33.3 along c, with a harmonic mean of 22.9.", "The remaining notes are on the crystal's structure and ground state.", "In its magnetic order, a distortion strains the crystal by up to 0.5%, which is averaged out in the structure that is given."]}, "run_times": {"this_property": ["r²SCAN single point with band energies, 3 runs (8 atoms, 576 k-points, spin-polarised): from 10 s (bands at 99 k-points) to 31 s (bands at 320 k-points) on 16 vCPUs (AMD EPYC), summing to 51 s.", "BoltzTraP2, band interpolation and Boltzmann transport, 2 runs (8 atoms, 12 bands): 6 s (99 irreducible k-points) and 7 s (240 irreducible k-points) on 4 vCPUs (AMD EPYC).", "Together these used 14 vCPU-minutes."]}}